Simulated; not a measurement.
{"property": "capture of carriers at a defect's level", "host": "wurtzite ZnO", "formula": "ZnO", "space_group": "P6_3mc", "defect": "Li on a site of Zn next to a vacancy of Zn", "symbol": "Li_Zn–v_Zn", "level": "(-1/-2)", "series": ["Capture at the levels of Li_Zn–v_Zn in wurtzite ZnO", "Capture at the (-1/-2) level of Li_Zn in wurtzite ZnO, alone and with a neighbouring defect", "Capture at the (-1/-2) level of v_Zn in wurtzite ZnO, alone and with a neighbouring defect"], "method": "Every value is calculated by DFT, and not measured, in our plane-wave PAW DFT code. Each is under its method's name: the screened hybrid HSE06; DD-r²SCAN, which is r²SCAN with a share of 1/ε∞ = 0.229 of unscreened exact exchange; the middle-range hybrid HISS; or plain r²SCAN, whose gap is too narrow. The cell has 140 sites, on r²SCAN's lattice, with one mean-value k-point and smooth cutoffs centred on 510 eV (HSE06 and HISS) and 540 eV (DD-r²SCAN and r²SCAN). Each charge's start came from a search of many sites, shapes and spins in r²SCAN and HSE06, on an earlier build, or from further HSE06 relaxations that bettered it. HSE06 relaxed those starts. To find two states that a downhill path joins, one charge's structure is then given the other charge and relaxed. Each method relaxed both states at those spins, and followed each along the line through the minima, with closed shells kept unpolarised. Lower electronic states were searched for at both minima's structures, and not at the other points. The points take a looser SCF tolerance than the default, which moved a test's energy by under 0.2 meV. Where the carrier leaves its orbital on the defect, the difference of the two curves is extended as a straight line. Levels have Kumagai and Oba's correction (Phys. Rev. B 89, 195205), and count from that method's own band edges. The ions beyond the cell are added, as a second vibration that a point charge displaces, to the relaxation energies, Huang–Rhys factors, light, barriers and cross-sections. Cross-sections follow Alkauskas, Yan and Van de Walle (Phys. Rev. B 90, 075202), on each method's anharmonic curves. All take HSE06's electron–phonon coupling with the bands within 26 meV of the edge, uncorrected for the cell's charge, and a point charge's Sommerfeld factor at HSE06's harmonic mean mass. That analysis is by our own code. There is no spin–orbit coupling, dispersion term, vibrational entropy or narrowing of the gap by vibrations.", "lab_check": {"result": "This kind missed most of the marks that were set before it was compared with measurements. Only its levels passed. The figures are HSE06's, mostly for Si, Ge and GaN, and no gate oxide or silicon nitride was checked.", "levels": "Passed in HSE06 and DD-r²SCAN, and missed in the other two. 55 of 57 were found, and missed by 0.13 eV on average (10% of the gap), and by up to 0.67. DD-r²SCAN's missed by 0.13, HISS's by 0.18 and r²SCAN's by 0.28. Differences within a host missed by 0.14 eV, which is 90% of their mean size, though those over 0.2 eV had the right sign in 93% of pairs. The only three in oxides (Ga₂O₃ and ZnO) were all about 0.4 eV too shallow (34 to 71% of their depth). HSE06's gaps of GaN and AlN are 8% too narrow, and the other hybrids' 5 to 16% too wide. Oxides' gaps may be further off.", "relaxation_energies": "Missed. 20 were too large by 0.17 eV on average (53% of the measured mean), as an offset and not a factor, and the other hybrids' were larger still. In GaN about 0.07 eV of that comes from how the measured ones are defined. Changes within a host were good to 28%, and those over 0.1 eV had the right sign in 96% of pairs. Ten phonon energies were 37% too low, largely as they leave out the ions beyond the cell.", "light": "Missed. All 16 energies were too low, by 0.45 eV on average (17%; DD-r²SCAN's missed by 12% and HISS's by 11%) and by up to 1.3 in ZnO, though changes over 0.2 eV within a host all had the right sign. Ten widths in GaN were within 11% on average, but their order was unreliable.", "cross_sections": "Missed badly. 30 of 44 got a value. The 16 that release under three times their relaxation energy were off by a median factor of 10, and by up to 10⁵. The other 14 were off by a median factor of about 6,000, and by up to 10¹⁰ or more, nearly all too low, as were all 7 at attractive centres.", "barriers": "Missed. The cross-sections' own had a value for only 11, which missed by 0.02 eV on average, or as much as their size. Of the 16 classical barriers on the curves, 8 were under 0.1 eV, and the rest were 0.12 to 2.3 eV. So a high barrier or a small cross-section here doesn't show that the real capture is slow."}, "known_error": "A random sample, of 69 levels of 25 defects, was repeated in HSE06 in a cell about twice as large, at one k-point. In gaps over 2 eV the levels moved by 0.3% of the gap on average, the relaxation energies by 1.5% of their mean and the barriers by 5% of theirs. In narrower gaps those were 1.3%, 7% and 27%, the last mostly in a few cases. Cross-sections typically moved under twofold, but at worst by over 10⁵ (in Ge). By the later, fuller set of those repeats, about one in nine distances between the minima, and one in seven Huang–Rhys factors, moved by 10% or more. Searching 26 crossings in all coordinates changed their barriers by about 20% of their mean, and lowered 5 by over 0.1 eV. In a small cell, VASP's HSE06 repeated 172 sums of the two relaxation energies to 0.3% of their mean in the wider gaps, and to 0.5% in the narrower. In one more it ended in another electronic state, and was 55% higher. A barrier that rests on an extended curve is rough. Searching 61 defects again, with three times the random moves, found a lower state at 7 of their 183 stable charges (4%).", "definitions": "Q is the mass-weighted distance along the straight line from the higher charge's minimum (x = 0) to the lower's (x = 1). A charge's relaxation energy is its energy at the other's structure above its own minimum. Its phonon energy is from the cell's curvature along Q about that minimum, and its Huang–Rhys factor counts the phonons in its relaxation. A barrier on the curves is the least classical energy at which the two states meet, with the carrier at its band's edge. Tunnelling or a crossing off the line can make a real activation energy far lower, and a repulsive centre's field adds to it. Marcus's is (released − λ)²/4λ, for the mean relaxation energy λ, where the two are within twofold. A capture is inverted if it releases more than the final charge's relaxation energy. Light's energies are vertical ones, between the level and that band's edge. They're given where they lie in the gap and both charges keep the carrier on the defect, and don't show that it glows. A width is at half height, for a Gaussian. It takes one vibration along the line for all those in the cell, and so is narrower than they would give wherever soft and stiff ones both take part. A cross-section is for direct capture by many phonons alone, into one final structure, and is the coefficient over √(3kT/m), with the density-of-states mass. It leaves out capture through excited or hydrogen-like states, other vibrations, Auger capture and light, so a real one can be far larger. The carrier is taken to be in its band, though many oxides trap holes by themselves. A host's atom between the sites, with an empty site beside it, has sometimes just swung aside by about 1 Å, with its bonds whole. A small v is a vacancy.", "notes_with_values_in_HSE06_unless_they_name_another_method": ["Some of these results are doubtful; see the notes after them."], "band_gap_eV": {"HSE06": 2.54, "DD-r²SCAN": 3.35, "HISS": 3.46, "r²SCAN": 1.26}, "level_above_valence_band_eV": {"HSE06": 1.08, "DD-r²SCAN": 1.59, "HISS": 1.6, "r²SCAN": 0.5}, "distance_between_the_minima_u½Å": {"HSE06": 2.57, "DD-r²SCAN": 2.73, "HISS": 2.78, "r²SCAN": 0.77}, "longest_move_of_an_atom_Å": {"HSE06": 0.15, "DD-r²SCAN": 0.17, "HISS": 0.18, "r²SCAN": 0.07}, "part_of_each_relaxation_energy_from_ions_beyond_the_cell_eV": 0.21, "states": [{"charge": -1, "net_spin_μB": 2, "structure_in_HSE06": "One Li lies on a 4-fold site of Zn, with 4 O at 1.92 to 1.99 Å. A 4-fold site of Zn is empty, 3.32 Å from the Li.", "relaxation_energy_eV": {"HSE06": 0.57, "DD-r²SCAN": 0.77, "HISS": 0.93, "r²SCAN": 0.24}, "phonon_energy_meV": {"HSE06": 24, "DD-r²SCAN": 26, "HISS": 27, "r²SCAN": 22}, "Huang_Rhys_factor": {"HSE06": 18.0, "DD-r²SCAN": 25.0, "HISS": 29.0, "r²SCAN": 4.5}}, {"charge": -2, "net_spin_μB": 1, "structure_in_HSE06": "One Li lies on a 4-fold site of Zn, with 4 O at 1.92 to 1.99 Å. A 4-fold site of Zn is empty, 3.31 Å from the Li.", "relaxation_energy_eV": {"HSE06": 0.87, "DD-r²SCAN": 0.99, "HISS": 1.09, "r²SCAN": 0.25}, "phonon_energy_meV": {"HSE06": 30, "DD-r²SCAN": 31, "HISS": 33, "r²SCAN": 25}, "Huang_Rhys_factor": {"HSE06": 25.0, "DD-r²SCAN": 28.0, "HISS": 30.0, "r²SCAN": 4.8}}], "electron_capture": {"reaction": "Li_Zn–v_Zn(-1) + e⁻ → Li_Zn–v_Zn(-2)", "centre": "repulsive", "energy_released_eV": {"HSE06": 1.47, "DD-r²SCAN": 1.76, "HISS": 1.86, "r²SCAN": 0.75}, "barrier_rests_on_an_extended_curve_in": "HSE06", "barrier_on_the_curves_eV": {"HSE06": 0.09}, "Marcus's_barrier_eV": {"HSE06": 0.2, "DD-r²SCAN": 0.22, "HISS": 0.18, "r²SCAN": 0.26}, "emitted_light_eV": {"HSE06": 0.6, "DD-r²SCAN": 0.78, "HISS": 0.77, "r²SCAN": 0.5}, "its_width_at_0_K_eV": {"HSE06": 0.44, "DD-r²SCAN": 0.46, "HISS": 0.48, "r²SCAN": 0.3}, "absorbed_light_that_frees_the_carrier_eV": {"HSE06": 2.04, "DD-r²SCAN": 2.53, "HISS": 2.78, "r²SCAN": 1.0}, "direct_multiphonon_cross_section_at_300_K_cm²": {"HSE06": 1.9e-19, "DD-r²SCAN": 5.5e-20, "HISS": 7.9e-20, "r²SCAN": 7.5e-21}, "its_range_among_the_hybrids_in_decades": 0.5, "in_HSE06": {"coupling_eV_per_u½Å": 0.0038, "coupling_taken_at": "Li_Zn–v_Zn(-2)", "Sommerfeld_factor_at_300_K": 0.017, "coefficient_at_300_K_cm³_per_s": 4.4e-12, "cross_section_cm²": {"150 K": 2.2e-20, "450 K": 5.6e-19}, "its_activation_energy_near_300_K_eV": 0.08}}, "hole_capture": {"reaction": "Li_Zn–v_Zn(-2) + h⁺ → Li_Zn–v_Zn(-1)", "centre": "attractive", "energy_released_eV": {"HSE06": 1.08, "DD-r²SCAN": 1.59, "HISS": 1.6, "r²SCAN": 0.5}, "barrier_rests_on_an_extended_curve_in": "HSE06, DD-r²SCAN, HISS and r²SCAN", "barrier_on_the_curves_eV": {"DD-r²SCAN": "0.2 to 0.4, by where the extension begins", "r²SCAN": 0.07}, "Marcus's_barrier_eV": {"HSE06": 0.04, "DD-r²SCAN": 0.14, "HISS": 0.09, "r²SCAN": 0.07}, "emitted_light_eV": {"HSE06": 0.51, "DD-r²SCAN": 0.82, "HISS": 0.68, "r²SCAN": 0.26}, "its_width_at_0_K_eV": {"HSE06": 0.31, "HISS": 0.42}, "absorbed_light_that_frees_the_carrier_eV": {"HSE06": 1.94, "DD-r²SCAN": 2.57, "HISS": 2.69, "r²SCAN": 0.76}, "doubts_on_the_cross_section": "A value over 2.5e-14 cm² passes what s-wave scattering allows at 300 K, so it only shows that the capture is very fast.", "direct_multiphonon_cross_section_at_300_K_cm²": {"HSE06": 3.3e-14, "HISS": 3.5e-14, "r²SCAN": 7.3e-14}, "its_range_among_the_hybrids_in_decades": 0.0, "in_HSE06": {"coupling_eV_per_u½Å": 0.051, "coupling_taken_at": "Li_Zn–v_Zn(-1)", "Sommerfeld_factor_at_300_K": 30.0, "coefficient_at_300_K_cm³_per_s": 3e-07, "cross_section_cm²": {"150 K": 3.8e-14, "450 K": 4.1e-14}, "its_activation_energy_near_300_K_eV": 0.01}}, "agreement_between_methods": {"the_level_lies": {"in the gap's lower half": "HSE06, DD-r²SCAN, HISS and r²SCAN"}, "the_lower_barrier_on_the_curves_is": {"the electron's": "HSE06", "neither, within 0.05 eV or both too high": "HISS", "the hole's": "r²SCAN"}, "the_electron's_capture_is": {"inverted": "HSE06, DD-r²SCAN, HISS and r²SCAN"}, "the_hole's_capture_is": {"inverted": "HSE06, DD-r²SCAN, HISS and r²SCAN"}, "range_of_λ_among_the_hybrids_as_percent_of_its_mean": 33}, "atoms_in_HSE06": {"orbital_that_takes_the_carrier": "By Löwdin's projections at x = 0.5 and one k-point, which can make like atoms differ, it has 67% on O7 (mostly p), and 4% on the half of the atoms that is furthest from the defect.", "bonds_and_near_distances_that_change_most_Å_from_-1_to_-2": ["O6–O5 3.442 → 3.579", "Zn1–O7 2.016 → 1.889", "Zn2–O7 2.011 → 1.885", "O7–Zn3 2.000 → 1.881", "O4–O6 3.570 → 3.675", "Zn1–O9 1.979 → 2.044", "O4–O7 3.683 → 3.618", "Zn3–O10 1.962 → 2.020", "O8–Zn2 1.932 → 1.984"], "shortest_distances_between_a_vacancy's_neighbours_Å": ["O–O 3.44 → 3.58 (3.21 in the perfect crystal)", "O–O 3.53 → 3.53 (3.24 in the perfect crystal)", "O–O 3.54 → 3.59 (3.21 in the perfect crystal)", "O–O 3.57 → 3.62 (3.24 in the perfect crystal)", "O–O 3.57 → 3.67 (3.21 in the perfect crystal)", "O–O 3.68 → 3.62 (3.24 in the perfect crystal)"], "columns": "atom | place at x = 0, in Å from the defect's middle | move to x = 1, in Å | moments at x = 0 and 1, in μB | Bader charges likewise", "nearest_atoms": ["Li1 | -1.66 0.04 0.04 | 0.01 0.02 -0.01 | 0.01 0.01 | 0.89 0.89", "O1 | -1.59 -0.03 1.96 | 0.00 0.00 0.00 | 0.00 0.00 | -1.34 -1.35", "O2 | -1.59 1.83 -0.66 | 0.00 0.01 0.01 | 0.00 0.00 | -1.34 -1.35", "O3 | -3.17 -0.97 -0.66 | 0.00 0.01 0.00 | 0.02 0.02 | -1.33 -1.33", "O4 | -0.22 -1.08 -0.75 | -0.01 -0.01 0.00 | 0.87 0.87 | -0.77 -0.77", "O5 | 3.35 -1.01 -0.72 | 0.05 -0.05 0.00 | 0.02 0.01 | -1.28 -1.29", "O6 | 1.65 -0.02 2.10 | 0.01 -0.03 0.13 | 0.02 0.00 | -1.29 -1.30", "O7 | 1.66 2.08 -0.75 | -0.01 -0.08 0.04 | 0.82 0.01 | -0.78 -1.29", "Zn1 | -0.08 2.76 0.02 | 0.11 -0.06 -0.06 | 0.02 0.00 | 1.31 1.30", "O8 | 1.66 -0.05 -3.30 | 0.00 0.01 -0.01 | 0.01 0.01 | -1.30 -1.30", "Zn2 | 1.66 1.80 -2.74 | 0.00 0.01 0.15 | 0.02 0.00 | 1.32 1.30", "Zn3 | 3.37 2.79 0.02 | -0.12 -0.06 -0.05 | 0.02 0.00 | 1.32 1.30", "O9 | 0.05 4.62 -0.65 | -0.03 0.04 0.01 | 0.03 0.00 | -1.30 -1.31", "O10 | 3.28 4.63 -0.66 | 0.02 0.03 0.01 | 0.03 0.00 | -1.30 -1.31"]}, "curves_in_HSE06": {"columns": "x | Q in u½Å | the cell's energy in eV above its own minimum, of Li_Zn–v_Zn(-1) | of Li_Zn–v_Zn(-2). Brackets mark a point that the curve leaves out, as one charge's electrons are changing their state there or before it, and a dash one that wasn't obtained.", "points": ["-2.40 | -6.17 | 2.587 | –", "-1.74 | -4.47 | 1.390 | –", "-1.13 | -2.90 | 0.596 | (2.096)", "-0.56 | -1.44 | 0.148 | (1.434)", "0.00 | 0.00 | 0.000 | 0.660", "0.25 | 0.64 | 0.028 | 0.382", "0.50 | 1.28 | 0.108 | 0.174", "0.75 | 1.93 | 0.226 | 0.045", "1.00 | 2.57 | 0.361 | 0.000", "1.45 | 3.71 | (0.603) | 0.152", "1.88 | 4.82 | – | 0.617", "2.30 | 5.91 | – | 1.418", "2.73 | 7.01 | – | 2.621"]}, "host_crystal": {"primitive_cell_Å": ["3.2354 0.0000 0.0000", "-1.6177 2.8020 0.0000", "0.0000 0.0000 5.2115"], "supercell_matrix": [[2, 4, -1], [1, -3, -1], [-4, -3, -1]], "nearest_image_Å": 12.4, "means_over_directions_in_r²SCAN": {"optical_permittivity": 4.36, "static_permittivity": 9.08, "mean_longitudinal_optical_phonon_meV": 70}, "masses_of_one_band_and_valley_in_HSE06": {"electron": {"density_of_states": 0.25, "harmonic_mean": 0.25}, "hole": {"density_of_states": 1.7, "harmonic_mean": 0.7}}}, "notes_on_the_results": {"notes_with_values_in_HSE06_unless_they_name_another_method": ["Li_Zn–v_Zn(-1) is never the lowest charge (a negative U), by at least 0.07 eV: 0 and -2 are equal at 1.15 eV from the valence band's edge.", "In DD-r²SCAN the range of the hole's barrier includes an extension from a point at which two orbitals seem to mix, which tends to be too high.", "In DD-r²SCAN the carrier changes its orbital on the defect between the minima. The curves keep to one orbital, so barriers beyond that change are less sure."]}, "run_times": ["HSE06 relaxation and search for lower electronic states in our DFT code, 3 runs (139 atoms): 26 to 34 s each on one H100.", "HSE06 in our DFT code: both charges' relaxations, the points of both curves, and the searches for lower electronic states (139 atoms): 204 s on one H100.", "HSE06 relaxation of the perfect supercell, and band edges in the primitive cell, in our DFT code (140 atoms): 13 s on one H200.", "HSE06 electron–phonon couplings with the band edges in our DFT code (139 atoms): 147 s on one H100.", "DD-r²SCAN in our DFT code: both charges' relaxations, the points of both curves, and the searches for lower electronic states (139 atoms): 283 s on one H100.", "DD-r²SCAN relaxation of the perfect supercell, and band edges in the primitive cell, in our DFT code (140 atoms): 17 s on one H200.", "HISS in our DFT code: both charges' relaxations, the points of both curves, and the searches for lower electronic states (139 atoms): 256 s on one H100.", "HISS relaxation of the perfect supercell, and band edges in the primitive cell, in our DFT code (140 atoms): 26 s on one H200.", "r²SCAN in our DFT code: both charges' relaxations, the points of both curves, and the searches for lower electronic states (139 atoms): 1,053 s on 32 vCPUs (AMD EPYC 9755).", "r²SCAN relaxation of the perfect supercell, and band edges in the primitive cell, in our DFT code (140 atoms): 12 s on 32 vCPUs (AMD EPYC)."]}